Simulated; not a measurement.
{"formula": "Rb5Li6B11O22", "space_group": "C2", "property": "an insulator's quasiparticle gap, with spin–orbit coupling", "method": {"name": "G₀W₀ with spin–orbit coupling, starting from the crystal as relaxed in r²SCAN", "program": "dft", "run_in": "G₀W₀ with spin–orbit coupling", "as_run": ["G₀W₀ from r²SCAN, by the DFT code, on the structure that r²SCAN relaxed in the DFT code, with the screening's full dependence on frequency and without phonons. Each band edge is then moved as spin–orbit coupling moves it in r²SCAN."], "by_quantity": ["band gap, least direct gap: G₀W₀ from r²SCAN, plus r²SCAN's shift by spin–orbit coupling"], "in_general": "One step of many-body perturbation theory corrects the band edges, usually r²SCAN's. With elements beyond Ni, each then moves as spin–orbit coupling moves it in r²SCAN. Excitons and phonons are left out. On 23 heavy-atom crystals it missed measured gaps by 0.2 eV on average and 0.9 at worst, mostly too wide. Beyond those, CsF's was 0.8 too narrow. Copper's filled d levels make gaps about 1 eV too narrow, probably partly because our basis is incomplete. The DFT code calculates the quasiparticle levels, and r²SCAN's with and without the coupling. Our own scripts extrapolate the first in plane waves and k-points, interpolate them onto the crystal's denser bands, and add the coupling's effect.", "caveats": ["Leaving out phonons usually makes such a gap too wide, but G₀W₀ itself can fall short here, and the two errors then partly cancel: against measured gaps with the phonons' narrowing removed, G₀W₀ from r²SCAN was 0.3 eV too narrow in MgO and 0.9 in LiF.", "No parameter was fitted to measurement, but r²SCAN is G₀W₀'s usual start here because it came nearest to measured gaps in tests, which may have included this crystal."]}, "notes": ["G₀W₀ from r²SCAN, by the DFT code, on the structure that r²SCAN relaxed in the DFT code, with the screening's full dependence on frequency and without phonons. Each band edge is then moved as spin–orbit coupling moves it in r²SCAN.", "Leaving out phonons usually makes such a gap too wide, but G₀W₀ itself can fall short here, and the two errors then partly cancel: against measured gaps with the phonons' narrowing removed, G₀W₀ from r²SCAN was 0.3 eV too narrow in MgO and 0.9 in LiF."], "structure": {"cell": {"a": 11.636, "b": 7.111, "c": 13.756, "beta": 106.98}, "sites": [["Rb", "2a", 0, 0, 0], ["Rb", "4c", 0.1795, 0.145, 0.7873], ["Rb", "4c", 0.2019, 0.3383, 0.4112], ["Li", "4c", 0.0805, 0.5249, 0.5946], ["Li", "4c", 0.2084, 0.3115, 0.046], ["Li", "4c", 0.2254, 0.6758, 0.7678], ["B", "2b", 0, 0.1488, 0.5], ["B", "4c", 0.0053, 0.8547, 0.4093], ["B", "4c", 0.0127, 0.7161, 0.7654], ["B", "4c", 0.0485, 0.4173, 0.164], ["B", "4c", 0.1457, 0.5602, 0.9257], ["B", "4c", 0.1572, 0.9091, 0.3162], ["O", "2b", 0, 0.3376, 0.5], ["O", "2b", 0, 0.7477, 0.5], ["O", "4c", 0.0462, 0.0453, 0.5892], ["O", "4c", 0.0517, 0.5333, 0.2454], ["O", "4c", 0.0629, 0.4119, 0.9144], ["O", "4c", 0.0633, 0.75, 0.6813], ["O", "4c", 0.07, 0.8637, 0.2253], ["O", "4c", 0.1181, 0.7105, 0.8587], ["O", "4c", 0.1305, 0.8771, 0.4067], ["O", "4c", 0.1408, 0.3125, 0.1587], ["O", "4c", 0.2362, 0.4805, 0.6831], ["O", "4c", 0.2504, 0.0558, 0.0012]], "relaxed_in": "r²SCAN", "starting_structure": "a measured one from the Crystallography Open Database"}, "values": {"band_gap_by_G₀W₀_plus_r²SCAN's_shift_by_spin–orbit_coupling_in_eV": 7.75, "least_direct_gap_by_G₀W₀_plus_r²SCAN's_shift_by_spin–orbit_coupling_in_eV": 7.93, "excess_of_the_least_direct_gap_over_the_band_gap_by_G₀W₀_plus_r²SCAN's_shift_by_spin–orbit_coupling_in_eV": 0.18}, "notes_on_the_results": {"notes": ["Band gap in G₀W₀, with spin–orbit coupling: 7.75 eV, indirect, from a point near k = (0, 0.67, 0) to Γ. The least direct gap is 7.93 eV, at Γ. Here k is in the reciprocal axes of the conventional cell. Without the coupling the band gap is 7.75 eV. The steps and the error that follow are of that gap.", "In r²SCAN, G₀W₀'s two edge states lie 4.99 eV apart. With bare exact exchange in place of r²SCAN's exchange and correlation they would lie 14.1 eV apart, so screening takes back 6.4 eV. The quasiparticles' weights Z are 0.81 at the top and 0.89 at the bottom.", "Convergence: 15 k-points, with the screening and the empty bands cut off at 100 eV, give an unconverged 7.00 eV. Extrapolating the mesh, from 4 and 15 points, changes that by 0.00 eV. Extrapolating the basis, by runs with harder PAW files and cutoffs of up to 260 eV on a coarser mesh, and by a remainder that is fitted to higher cutoffs in small cells, changes it by +0.75 eV. The numerical error is about ±0.11 eV, mostly from the basis."], "on_the_method": {"caveats": ["The numerical error is about ±0.11 eV, mostly from the basis."], "uncertainty_of_the_calculation": {"band gap": "0.11 eV"}}}, "run_times": {"this_calculation": ["G₀W₀@r²SCAN quasiparticle energies with their ground state, 2 runs (44 atoms): 22 s (4 k-points, 1,350 bands, 100 eV screening cutoff) and 71 s (2 k-points, 2,733 bands, 165 eV screening cutoff) on 16 vCPUs (Intel Xeon).", "G₀W₀@r²SCAN quasiparticle energies with their ground state, 2 runs (44 atoms): 84 s (15 k-points, 1,350 bands, 100 eV screening cutoff) and 2.1 min (2 k-points, 5,295 bands, 260 eV screening cutoff) on 60 vCPUs (AMD EPYC).", "G₀W₀@r²SCAN quasiparticle energies with their ground state, 2 runs (44 atoms, 2 k-points): 40 s (1,350 bands, 100 eV screening cutoff) and 93 s (1,444 bands, 105 eV screening cutoff) on 4 vCPUs (Intel Xeon).", "r²SCAN single point with band energies, 2 runs (44 atoms, 24 k-points): 9 s (bands at 3 k-points) and 12 s (bands at 1 k-point) on 16 vCPUs (AMD EPYC).", "r²SCAN+SOC single point with band energies (44 atoms, 24 k-points, with a search for the band edges over many further k-points): 2.2 min on 16 vCPUs (Intel Xeon).", "Together these used 4.8 vCPU-hours."]}}